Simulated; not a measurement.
{"formula": "SrAgCrTe3", "space_group": "P2_1/m", "property": "altermagnetism and spin splitting", "method": {"name": "r²SCAN+rVV10", "program": "dft", "known_error": "Its classing of a given order agreed with a second analysis for all 137 antiferromagnets in our tests, so it is as sure as the calculated order and structure."}, "notes": ["The values leave out spin–orbit coupling.", "The remaining notes are on the crystal's structure and ground state.", "The ground state's band edges weren't searched for again with spin–orbit coupling, so its gap with that may be too wide. The ground state's two gaps alone don't show whether spin–orbit coupling has inverted the bands.", "r²SCAN+rVV10 can choose the wrong magnetic order, or give one to a crystal that really has none."], "caution": "The crystal's structure or ground state is in some doubt; see the notes after the results.", "values": {"is_altermagnet": false, "largest_spin_moment_within_a_sphere_μB": 3.24}, "structure": {"cell": {"a": 8.155, "b": 4.256, "c": 9.749, "beta": 105}, "sites": [["Ag", "2e", 0.0765, 0.25, 0.0884], ["Sr", "2e", 0.2099, 0.25, 0.7708], ["Cr", "2e", 0.672, 0.25, 0.6532], ["Te", "2e", 0.1108, 0.25, 0.3801], ["Te", "2e", 0.5544, 0.25, 0.3642], ["Te", "2e", 0.7111, 0.25, 0.9537]], "relaxed_in": "r²SCAN+rVV10", "starting_structure": "a calculated one from the Open Quantum Materials Database"}, "ground_state": {"method": "r²SCAN+rVV10", "program": "dft", "energy_above_hull_meV_per_atom": 54, "magnetic_order": "antiferromagnetic"}, "notes_on_the_results": {"notes": ["In the calculated order, spins are parallel out to 4.26 Å, and opposed in all of the Cr–Cr pairs at 7.09 Å and in none at 7.29 Å. The real crystal's pattern can be another.", "It isn't an altermagnet, since a translation takes one spin's atoms to the other's, which makes the two spins' bands the same at every k-point. None of the orders that were searched is one.", "The remaining notes are on the crystal's structure and ground state.", "Calculated moments can open a gap as narrow as this crystal's in one that is really a metal, as r²SCAN's do in TaSe₂, though a real gap may also be wider."]}}